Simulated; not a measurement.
{"formula": "C11H13N5O6", "space_group": "P-1", "property": "relaxed structure and formation energy", "method": {"name": "r²SCAN+rVV10", "program": "dft", "known_error": "On molecular and organic crystals with hydrogen in our tests, none with a Hubbard U, it put 14 formation energies 0.1 eV per atom below their measured enthalpies, and made volumes 5% too small, on average. Its competing phases and elements may have used any of our builds. Put on one zero, their energies agreed within 0.13 meV per atom in nine of ten, but about one magnetic run in fifty ended in another state."}, "notes": ["The hull is built from a list of measured and predicted phases of these elements, in the same method. Most of those were relaxed by a learned potential and then loosely by DFT, which in a few left the potential's cell as it was.", "The formation energy leaves out zero-point energy, which matters with so much hydrogen, and in our tests those of compounds rich in N–H bonds lay 0.06 to 0.19 eV per atom below their measured enthalpies.", "The cohesive energy is relative to free atoms, and not to free molecules.", "An organic compound can lie far above the hull and still keep, since its bonds change only over high barriers.", "The groups are judged by their atoms' distances, and leave out bonds to metals.", "A label such as C1 counts that element's sites, in the structure's order.", "The formation energy is relative to graphite, H₂ molecules, O₂ molecules and N₂ molecules.", "Our list of phases has no other structure of this formula, so none was compared.", "In a crystal of molecules, the gap in r²SCAN+rVV10 was typically 35 to 45% narrower than by G₀W₀ in our tests."], "caution": "Some of these results are doubtful; see the notes after them.", "structure": {"cell": {"a": 5.507, "b": 6.65, "c": 19.786, "alpha": 85.15, "beta": 97.4, "gamma": 113.87}, "sites": [["C", "2i", 0.0375, 0.3915, 0.182], ["C", "2i", 0.1263, 0.3752, 0.0698], ["C", "2i", 0.0329, 0.9809, 0.6904], ["C", "2i", 0.141, 0.9593, 0.3545], ["C", "2i", 0.124, 0.8282, 0.6703], ["C", "2i", 0.1339, 0.1964, 0.4372], ["C", "2i", 0.1328, 0.7727, 0.9465], ["C", "2i", 0.2278, 0.049, 0.4192], ["C", "2i", 0.223, 0.7584, 0.831], ["C", "2i", 0.3083, 0.8388, 0.8968], ["C", "2i", 0.409, 0.8402, 0.7757], ["H", "2i", 0.1074, 0.6342, 0.5938], ["H", "2i", 0.1226, 0.4647, 0.231], ["H", "2i", 0.1027, 0.0537, 0.7398], ["H", "2i", 0.2122, 0.8404, 0.3404], ["H", "2i", 0.2765, 0.4335, 0.0346], ["H", "2i", 0.1892, 0.2753, 0.4858], ["H", "2i", 0.1901, 0.8357, 0.9974], ["H", "2i", 0.3527, 0.6452, 0.6911], ["H", "2i", 0.4004, 0.5656, 0.1448], ["H", "2i", 0.3638, 0.002, 0.4545], ["H", "2i", 0.4189, 0.202, 0.2102], ["H", "2i", 0.4896, 1.0205, 0.7736], ["H", "2i", 0.4875, 0.0437, 0.0922], ["O", "2i", 0.0862, 0.8746, 0.1314], ["O", "2i", 0.2933, 0.2794, 0.826], ["O", "2i", 0.2761, 0.3005, 0.9341], ["O", "2i", 0.2435, 0.4548, 0.5777], ["O", "2i", 0.4982, 0.5345, 0.3281], ["O", "2i", 0.5071, 0.7289, 0.4119], ["N", "2i", 0.0373, 0.7468, 0.6072], ["N", "2i", 0.2016, 0.4532, 0.1326], ["N", "2i", 0.1582, 0.2344, 0.8769], ["N", "2i", 0.2892, 0.7536, 0.7098], ["N", "2i", 0.4142, 0.3963, 0.6125]], "relaxed_in": "r²SCAN+rVV10", "before_relaxation": {"source": "a measured one from the Crystallography Open Database", "space_group": "P-1", "cell": {"a": 5.688, "b": 7.125, "c": 18.859, "alpha": 93.02, "beta": 93.57, "gamma": 112.65}, "sites": [["C", "2i", 0.0124, 0.3886, 0.184], ["C", "2i", 0.0437, 0.3229, 0.0628], ["C", "2i", 0.0626, 0.9575, 0.6874], ["C", "2i", 0.0986, 0.9748, 0.3511], ["C", "2i", 0.1207, 0.7966, 0.658], ["C", "2i", 0.1436, 0.2126, 0.4443], ["C", "2i", 0.1936, 0.8065, 0.9444], ["C", "2i", 0.2041, 0.0649, 0.4174], ["C", "2i", 0.2394, 0.7477, 0.8227], ["C", "2i", 0.3385, 0.8427, 0.889], ["C", "2i", 0.4041, 0.7967, 0.7614], ["H", "2i", 0.036, 0.613, 0.57], ["H", "2i", 0.0883, 0.4577, 0.228], ["H", "2i", 0.1331, 0.0181, 0.7327], ["H", "2i", 0.1355, 0.8675, 0.3319], ["H", "2i", 0.139, 0.3458, 0.0235], ["H", "2i", 0.214, 0.271, 0.4899], ["H", "2i", 0.2644, 0.8753, 0.9887], ["H", "2i", 0.297, 0.612, 0.677], ["H", "2i", 0.304, 0.518, 0.127], ["H", "2i", 0.3171, 0.0225, 0.4431], ["H", "2i", 0.4629, 0.2556, 0.2309], ["H", "2i", 0.4871, 0.9438, 0.7614], ["H", "2i", 0.4915, 0.0664, 0.1041], ["O", "2i", 0.0557, 0.8577, 0.1033], ["O", "2i", 0.2588, 0.2615, 0.833], ["O", "2i", 0.3097, 0.3482, 0.944], ["O", "2i", 0.3131, 0.4204, 0.5798], ["O", "2i", 0.4466, 0.5962, 0.3301], ["O", "2i", 0.4703, 0.7643, 0.4304], ["N", "2i", 0.0114, 0.7176, 0.5898], ["N", "2i", 0.1508, 0.4218, 0.1252], ["N", "2i", 0.1726, 0.2494, 0.8912], ["N", "2i", 0.2719, 0.7165, 0.693], ["N", "2i", 0.4675, 0.3528, 0.6075]]}}, "values": {"formation_energy_eV_per_atom": -0.194, "energy_above_hull_meV_per_atom": 411, "cohesive_energy_eV_per_atom": 4.66, "band_gap_eV": 2.35, "gap_is_direct": true, "least_direct_gap_eV": 2.35, "density_g_per_cm3": 1.57, "volume_Å3_per_atom": 9.38, "magnetic_order": "none", "covalent_groups_of_non_metals_per_formula_unit": {"C11H13N3": 1, "NO3": 2}, "dimensions_of_bonding": 0, "is_polar": false, "nearest_neighbours_Å": {"H–N": 1.03, "C–H": 1.08, "O–N": 1.24, "C–N": 1.34, "C–C": 1.37}, "neighbours": {"C1, C2 and C6": "1 H at 1.08 Å, 1 N at 1.34 to 1.35 Å and 1 C at 1.37 to 1.38 Å (N–C–C 120°)", "C3, C4, C7, C8 and C10": "1 H at 1.08 Å and 2 C at 1.37 to 1.40 Å (C–C–C 119 to 121°)", "C5": "2 N at 1.34 and 1.35 Å and 1 C at 1.40 Å", "C9": "3 C (1 at 1.38, 1 at 1.40 and 1 at 1.51 Å)", "C11": "2 H at 1.09 and 1.10 Å (105° apart), 1 N at 1.44 Å and 1 C at 1.51 Å (N–C–C 114°)", "H1 and H9": "1 N at 1.04 to 1.06 Å, facing 1 O at 1.64 to 1.71 Å (N–H···O 172 to 175°)", "H2, H3, H4, H5, H6, H7, H10, H11, H12 and H13": "1 C at 1.08 to 1.10 Å", "H8": "1 N at 1.03 Å, facing 1 O at 1.79 Å (N–H···O 170°)", "O1, O2, O3, O4, O5 and O6": "1 N at 1.24 to 1.27 Å", "N1, N2 and N4": "1 H at 1.03 to 1.06 Å and 2 C at 1.34 to 1.44 Å (C–N–C 122 to 123°)", "N3 and N5": "3 O at 1.24 to 1.27 Å"}, "lowest_mixture_of_other_formulas": [{"formula": "NH4HCO3", "space_group": "Pccn", "share_of_atoms": 0.357, "formation_energy_eV_per_atom": -0.965, "structure_is_from": "the Materials Project"}, {"formula": "NH4CH2O2N", "space_group": "Ibam", "share_of_atoms": 0.354, "formation_energy_eV_per_atom": -0.731, "structure_is_from": "the Materials Project"}, {"formula": "C", "share_of_atoms": 0.246}, {"formula": "N2", "space_group": "P4_2/mnm", "share_of_atoms": 0.043, "formation_energy_eV_per_atom": -0.047, "structure_is_from": "the Materials Project"}], "energy_above_that_mixture_meV_per_atom": 411}, "measured": ["Measured at 295 K: a = 5.688 Å, b = 7.125 Å, c = 18.859 Å, α = 93.02°, β = 93.57° and γ = 112.65° (Zhang et al., CrystEngComm, 2013; COD 7209897). The relaxed volume is 6.4% smaller. In the measured cell, the relaxed fractional coordinates put the farthest atom 0.80 Å from its measured place."], "notes_on_the_results": {"notes": ["DFT reaches this structure both by itself and after a learned potential has taken the relaxation's first steps. No distortion of lower symmetry was looked for, except any that an order of spins or orbitals brings, so the crystal may be unstable against one.", "The crystal's relaxation moved far from the starting structure.", "Its volume ends 6% smaller and its cell's b ends 7% shorter than in the measured structure from which it began. The calculation leaves out thermal and zero-point expansion.", "The strongest bonds, judged by their lengths, form separate C₁₁H₁₃N₃ and NO₃ groups, and the shortest contact between those is H–O at 1.64 Å. Between atoms other than H it is O–N at 2.69 Å.", "No moments survive from a start with parallel spins.", "The band gap is direct, at Γ."]}, "run_times": {"relaxation_and_ground_state": ["The learned potential PET-MAD, first guess at the structure, which DFT may not use (70 atoms): 53 s on 4 vCPUs (Intel Xeon).", "r²SCAN+rVV10 single point, 2 runs (70 atoms, spin-polarised): 17 s (20 k-points) and 28 s (16 k-points) on 16 vCPUs.", "r²SCAN+rVV10 relaxation, 5 runs (70 atoms): from 12 s (16 k-points, 2 steps) to 71 s (20 k-points, 15 steps) on 16 vCPUs, summing to 3.0 min.", "r²SCAN+rVV10 single point with band energies, 2 runs (70 atoms, 16 k-points): 22 s (bands at 15 k-points) and 54 s (bands at 79 k-points) on 16 vCPUs (Intel Xeon).", "Together these used 84 vCPU-minutes."]}}